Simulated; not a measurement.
{"title": "HF breaking the last Si–C back bond of (*CH₂)SiF₃, with H₂O as the proton's relay, on α-cristobalite SiO₂(101) with 4.9 single silanols per nm²", "sort": "cleavage of the last back bond", "process": "chemical etching, by neutral molecules or atoms in a vacuum, with no ions, light or solvent", "equation": "(*CH₂)SiF₃ + HF(g) + H₂O(g) → *CH₃ + H₂O(g) + SiF₄(g)", "notation": "A star marks an atom that is bound to the rest of the solid, a dot a dangling bond, and (g) one molecule or atom in the gas.", "surface": "α-cristobalite SiO₂(101) with 4.9 single silanols per nm². In place of one OH, a further Si atom with F, F and F was bound to the surface through CH₂.", "molecules": ["HF, hydrogen fluoride", "H₂O, water"], "series": [{"series": "A molecule breaks one of a surface atom's bonds (the etchant: HF; the surface: α-cristobalite SiO₂(101) with 4.9 single silanols per nm²; the site: 1; the bond: to *CH₂ (a back bond); the atom's end groups: F₃; the atom's bonds to the solid: 1; the added atom: Si through CH₂)", "what_changes": "the proton's relay", "here": "H₂O"}, {"series": "A molecule breaks one of a surface atom's bonds (the etchant: HF; the proton's relay: H₂O; the surface: α-cristobalite SiO₂(101) with 4.9 single silanols per nm²; the site: 1; the bond: to *CH₂ (a back bond); the atom's bonds to the solid: 1; the added atom: Si through CH₂)", "what_changes": "the atom's end groups", "here": "F₃"}], "method": {"slab": "The slab was cut from the bulk crystal, with two sheets of tetrahedra. Its lowest layers are held at the bulk's places, and their cut bonds are capped with H. Its top was annealed with the learned potential PET-MAD-S 1.6, and r²SCAN+rVV10 then chose among several forms. For this record DFT relaxed all but the 40 held atoms of the slab's 117 (Si₃₃CH₁₇O₆₃F₃), in a periodic cell of 12.86 by 12.86 Å at 99° (1.63 nm²) that is 25 Å high. The cell's sides and the held atoms' places were set beforehand, with our DFT code, another plane-wave PAW code.", "dft": "Plane-wave PAW DFT in VASP 6.6.1, with a cutoff of 500 eV, the Γ point alone, Gaussian smearing of 0.01 eV and a dipole correction. Each gas is one molecule in a box, at the same cutoff. The PAW datasets are VASP's C_GW_new, F_GW_new, H_GW, O_GW_new and Si, whose projectors are applied in real space on slabs. Structures were converged on r²SCAN+rVV10's own forces, to 0.03 eV/Å unless a doubt says otherwise, by our optimiser, in which a learned potential only chooses the next point. Each energy is then a single point from a fresh start, with its total moment held at a whole number. Where a closed shell on a slab had orbitals that polarise easily, or a narrow gap, a start with opposed moments was tried too, and a triplet if that won, if the gap was narrow or, in r²SCAN+rVV10, if one atom had filled and empty levels close together. A molecule with a small gap was tried at other total moments. Other methods began from r²SCAN+rVV10's moments, and on a slab kept an open shell's total. The lowest state is given, and that search can miss a lower one. The values in HSE06-D3(BJ), rev-vdW-DF2 and RPBE are such single points on r²SCAN+rVV10's structures, and not those methods' own minima or saddles. RPBE has no dispersion term, so can put a state that dispersion binds, as it does a large adsorbed molecule, far too high. Short launches in RPBE start each run, seed its spins, and print the charges of r²SCAN+rVV10's orbitals, which they then hold still. Their energies and forces, of which VASP can warn, aren't used. HSE06's exact exchange is on VASP's coarser grid (PRECFOCK = Fast), which by an estimate puts about 1% of such cases off by 0.02 to 0.05 eV, or over 10% of a small value.", "search": "Paths were searched with the potential PET-MAD (PET-MAD-S 1.6, learned from r²SCAN without spin), with D3(BJ) added. From 1 choice of reacting atoms it relaxed 179 poses with the bonds half made, tried to climb from 27 of them to saddles, and drove the bonds from 16 other starts, and found 29 paths, repeats included. 9 of the lowest paths were then tried in DFT. The record gives one that runs downhill from the gas if there is one, and otherwise the lowest, preferring those without side reactions. Each saddle has a negative curvature in DFT, and was followed down on both sides. A lower path, or another reaction altogether, may exist. Any barrier between the gas and the path's start wasn't searched for in DFT. Beside those counts, a second search from 40 new starts, with another learned potential, offered DFT two further paths. The path that is given came from it. The lowest product was also sought by a second search, from new starts. Adsorbed forms were then sought again, by 236 relaxations on PET-MAD, this time also keeping those in which a proton passes to a base. DFT relaxed none of the new forms.", "clusters": "A value “on a cluster” is the slab's in HSE06-D3(BJ), plus the named method's less HSE06-D3(BJ)'s on CH8F4OSi2, which is cut from each structure around the reacting atoms, with H on its 3 cut bonds. A gas is its own cluster. Those runs are PySCF's, all-electron and scalar-relativistic (X2C), with density fitting and no counterpoise correction. The functionals are in x2c-TZVPPall with added diffuse functions, and the VV10 and rVV10 terms are evaluated on densities that were converged without them. CCSD(T) is on restricted Hartree–Fock orbitals in x2c-TZVPPall, with a frozen core, and without the empty natural orbitals that MP2 and HSE06 hardly fill. MP2 adds those orbitals and the step to x2c-QZVPPall with diffuse functions, without extrapolating. Whatever the cluster leaves out, such as most of a molecule's binding by dispersion, stays the hybrid's. As a test of the cut, the change from r²SCAN+rVV10 to HSE06-D3(BJ) in the barrier differs by 0.01 eV between cluster and slab, or 1% of that value. In six steps of deposition, ωB97M-V's values on a cluster lay a mean 0.07 eV (6%) from its values on the whole slab in our DFT code, mostly binding more, and 0.19 eV (25%) for one adsorption.", "zero_point_terms": "They are harmonic, from the vibrations of 13 atoms at and around the reacting bonds, with all the others held. DFT's are from central differences of 0.03 Å, which soften the turning of an X–H, so that a free H₂'s or HF's reads up to about 200i cm⁻¹. "}, "known_errors": ["Where 17 saddles from the same search were set against experiments, mostly for small molecules on silicon and metals, r²SCAN+rVV10's energy from the gas was off by 0.38 eV on average (70% of their mean size), and too low in 16. Against seven measured activation energies of eliminations from silanes, halodisilanes and germanes in the gas, r²SCAN+rVV10 with zero-point terms was off by 0.18 eV on average (8%), and missed our mark on the changes between like reactions (0.28 eV off, or about 100% of their mean size). On those molecules ωB97M-V (7%) and CCSD(T) (5%) met our marks. The highest step of one atom's removal didn't predict the measured activation energies of eight whole etches of Si and SiO₂, and missed our mark. Three of those, all by halogens or their atoms, had a stage for which no path to a stable product was found, and the other five were off by 0.8 eV on average (about 80%). These checks, and any counts of repeated searches, are from calculations in our DFT code, another code. The quickest 26 of 28 steps that were searched afresh in both codes had the same sort of outcome, though in one a search found only a part of the path. Their r²SCAN+rVV10 barriers and other energies differed by a mean 0.018 eV (under 2%), and by at most 0.05 eV but for two reaction energies (0.13 and 0.28 eV), whose searches probably found different products. The other 2 weren't compared.", "In a random 44 steps with a whole barrier, a harder search from another seed moved that by a mean 0.04 eV (3%), and lowered no highest saddle by over 0.05 eV, but in two it found only a barrier 0.3 or 0.5 eV (5 or 48%) higher. Of eight with a partial or stray path, it lowered one by 1.05 eV (75% of those barriers' mean). Of 11 with no barrier, it gave a saddle in one. ", "Energies are electronic ones, extrapolated to no smearing, with no zero-point, thermal or entropy terms and no spin–orbit coupling. They hold for this slab and coverage, and the slab's size wasn't varied for this case.", "A lower adsorbed form may still lie nearby. "], "reacting_bonds": {"mechanism_searched": "The reacting Si atom gains F, and the C atom from which it parts gains H. The proton goes by way of H₂O, which takes it and gives up one of its own.", "site_and_mechanism": "by a relay", "bonds_to_form": ["Si112–F118", "O120–H119", "C111–H121"], "bonds_to_break": ["F118–H119", "O120–H121", "Si112–C111"]}, "outcome": "One saddle was found on the path.", "values": [{"quantity": "barrier", "definition": "The energy of the saddle less that of the adsorbed complex. The path itself starts 0.16 eV above the latter, and no barrier between those two was calculated.", "eV": {"r²SCAN+rVV10": 1.69, "CCSD(T) on a cluster": 2.02, "HSE06-D3(BJ)": 1.94, "rev-vdW-DF2": 1.79, "RPBE": 2.1, "ωB97M-V on a cluster": 1.9}, "agreement": "The slab's 3 methods with dispersion span 0.25 eV, or 15% of r²SCAN+rVV10's value.", "zero_point_term_to_add_eV": {"r²SCAN+rVV10": -0.07}}, {"quantity": "saddle's energy from the gas", "definition": "The energy of the saddle less that of the reactants apart. It's negative where the saddle lies below the gas's level.", "eV": {"r²SCAN+rVV10": 0.25, "CCSD(T) on a cluster": 0.74, "HSE06-D3(BJ)": 0.54, "rev-vdW-DF2": 0.42, "RPBE": 1.2, "ωB97M-V on a cluster": 0.57}, "agreement": "The slab's 3 methods with dispersion agree on the sign, and span 0.29 eV, or 116% of r²SCAN+rVV10's value. RPBE, without dispersion, has the same sign as r²SCAN+rVV10.", "zero_point_term_to_add_eV": {"r²SCAN+rVV10": 0.11}}, {"quantity": "reverse barrier", "definition": "The energy of the saddle less that of the path's end.", "eV": {"r²SCAN+rVV10": 2.05, "CCSD(T) on a cluster": 2.48, "HSE06-D3(BJ)": 2.15, "rev-vdW-DF2": 2.01, "RPBE": 2.43, "ωB97M-V on a cluster": 2.25}, "agreement": "The slab's 3 methods with dispersion span 0.14 eV, or 7% of r²SCAN+rVV10's value.", "zero_point_term_to_add_eV": {"r²SCAN+rVV10": -0.08}}, {"quantity": "adsorption energy", "definition": "The energy of the adsorbed complex less that of the reactants apart. It's negative where the gas binds, before it reacts. Only places near the reacting sites were searched.", "eV": {"r²SCAN+rVV10": -1.44, "CCSD(T) on a cluster": -1.27, "HSE06-D3(BJ)": -1.39, "rev-vdW-DF2": -1.37, "RPBE": -0.9, "ωB97M-V on a cluster": -1.33}, "agreement": "The slab's 3 methods with dispersion agree on the sign, and span 0.07 eV, or 5% of r²SCAN+rVV10's value. RPBE, without dispersion, has the same sign as r²SCAN+rVV10.", "zero_point_term_to_add_eV": {"r²SCAN+rVV10": 0.18}}, {"quantity": "reaction energy", "definition": "The energy of the products apart less that of the reactants apart. It's negative where the step releases energy. The surface after was relaxed from this path's end, and may not be in its lowest form.", "eV": {"r²SCAN+rVV10": -1.07, "CCSD(T) on a cluster": -1.08, "HSE06-D3(BJ)": -0.93, "rev-vdW-DF2": -1.0, "RPBE": -1.28, "ωB97M-V on a cluster": -1.0}, "agreement": "The slab's 3 methods with dispersion agree on the sign, and span 0.14 eV, or 13% of r²SCAN+rVV10's value. RPBE, without dispersion, has the same sign as r²SCAN+rVV10.", "zero_point_term_to_add_eV": {"r²SCAN+rVV10": 0.07}}, {"quantity": "reaction energy before anything leaves", "definition": "The energy of the path's end less that of the reactants apart.", "eV": {"r²SCAN+rVV10": -1.8, "CCSD(T) on a cluster": -1.74, "HSE06-D3(BJ)": -1.61, "rev-vdW-DF2": -1.59, "RPBE": -1.23, "ωB97M-V on a cluster": -1.68}, "agreement": "The slab's 3 methods with dispersion agree on the sign, and span 0.21 eV, or 12% of r²SCAN+rVV10's value. RPBE, without dispersion, has the same sign as r²SCAN+rVV10.", "zero_point_term_to_add_eV": {"r²SCAN+rVV10": 0.19}}, {"quantity": "desorption energy of what leaves", "definition": "The energy of the products apart less that of the path's end. It includes the surface's relaxation afterwards, and no barrier to it was searched for.", "eV": {"r²SCAN+rVV10": 0.73, "CCSD(T) on a cluster": 0.66, "HSE06-D3(BJ)": 0.68, "rev-vdW-DF2": 0.58, "RPBE": -0.05, "ωB97M-V on a cluster": 0.67}, "agreement": "The slab's 3 methods with dispersion agree on the sign, and span 0.15 eV, or 21% of r²SCAN+rVV10's value. RPBE, without dispersion, has the opposite sign to r²SCAN+rVV10.", "zero_point_term_to_add_eV": {"r²SCAN+rVV10": -0.11}}], "rate_constants": {"about": "log₁₀ of rates in s⁻¹ over one saddle at one site, by harmonic transition-state theory. Each takes its method's energies, and r²SCAN+rVV10's quantum vibrations of the atoms that the zero-point terms cover, with those under 50 cm⁻¹ raised to that. The spread is that of the methods with dispersion. It isn't the whole error, since tunnelling, other paths, anharmonic motion and the other atoms' entropy are left out. None is given where a barrier is too low for the theory, or from a molecule that the method binds by under 3kT. They haven't been checked against measurements, and aren't rates of growth or etching.", "tables": [{"of": "From the adsorbed complex over the saddle. The molecule can desorb instead, so this doesn't rank gases by how readily they react.", "rates": [{"celsius": 25, "log10_per_second": {"r²SCAN+rVV10": -15.2, "CCSD(T) on a cluster": -20.7, "HSE06-D3(BJ)": -19.3, "rev-vdW-DF2": -16.9, "RPBE": -22.1, "ωB97M-V on a cluster": -18.7}, "spread_in_decades": 5.5}, {"celsius": 250, "log10_per_second": {"r²SCAN+rVV10": -3.3, "CCSD(T) on a cluster": -6.4, "HSE06-D3(BJ)": -5.7, "rev-vdW-DF2": -4.3, "RPBE": -7.3, "ωB97M-V on a cluster": -5.3}, "spread_in_decades": 3.1}, {"celsius": 600, "log10_per_second": {"r²SCAN+rVV10": 3.0, "CCSD(T) on a cluster": 1.2, "HSE06-D3(BJ)": 1.6, "rev-vdW-DF2": 2.5, "RPBE": 0.7, "ωB97M-V on a cluster": 1.8}, "spread_in_decades": 1.8}]}, {"of": "Backwards from the path's end over the saddle. The molecule can desorb instead, so this doesn't rank gases by how readily they react.", "rates": [{"celsius": 25, "log10_per_second": {"r²SCAN+rVV10": -22.0, "CCSD(T) on a cluster": -29.3, "HSE06-D3(BJ)": -23.7, "rev-vdW-DF2": -21.3, "RPBE": null, "ωB97M-V on a cluster": -25.3}, "spread_in_decades": 8.0}, {"celsius": 250, "log10_per_second": {"r²SCAN+rVV10": -7.9, "CCSD(T) on a cluster": -12.1, "HSE06-D3(BJ)": -8.9, "rev-vdW-DF2": -7.5, "RPBE": null, "ωB97M-V on a cluster": -9.9}, "spread_in_decades": 4.6}, {"celsius": 600, "log10_per_second": {"r²SCAN+rVV10": -0.5, "CCSD(T) on a cluster": -3.0, "HSE06-D3(BJ)": -1.1, "rev-vdW-DF2": -0.2, "RPBE": null, "ωB97M-V on a cluster": -1.6}, "spread_in_decades": 2.8}]}]}, "notes": ["A separate search over sites and conformers found no product of this equation alone that lies more than 0.05 eV below this path's."], "states": {"about": "All of these are r²SCAN+rVV10's, unless a key names another method. An atom's number is its place in the cell, and a bonded neighbour is any atom within about 1.3 times the sum of the covalent radii, which at a saddle can be a mere contact. Energies count from the surface before the step, with any arriving gas far away. An imaginary wavenumber is from DFT's curvature along a direction that the optimiser's model gave, so its size is roughly a lower limit. Stiff vibrations are the harmonic ones above 1300 cm⁻¹, of the atoms around the reacting bonds alone. A slab's gap and edges are those of the whole thin slab at its k-points, surface states and underside included, so they aren't the material's own. Where a molecule has no bound empty level, its LUMO is a state of its box. The dipole is the whole cell's, and is positive where its positive end is on top. Bader's charges are from VASP's smooth valence density, in basins that critic2 found, and in tests lay up to 0.23 e from those of our DFT code (about 6% of Si's, and 10% of H's). ", "in_order": [{"state": "the surface before the step", "is": "a minimum", "lengths_Å": {"Si112–C111": 1.82}, "stiff_vibrations_per_cm": [1376, 3018, 3074], "bonded_neighbours_Å": {"C111": "H117 1.10, H116 1.10, Si112 1.82, Si81 1.85", "Si112": "F113 1.58, F115 1.58, F114 1.59, C111 1.82"}, "bader_charges_e": {"C111": -1.5, "Si112": 3.15}, "gap_eV": {"r²SCAN+rVV10": 6.72, "HSE06-D3(BJ)": 7.75}, "band_edges_from_the_vacuum_eV": {"r²SCAN+rVV10": {"highest_filled": -8.29, "lowest_empty": -1.57}, "HSE06-D3(BJ)": {"highest_filled": -9.18, "lowest_empty": -1.43}}, "dipole_e_Å": -0.1, "angles_deg": {"Si112–C111–Si81": 121}}, {"state": "the first arriving gas", "is": "a molecule of HF", "lengths_Å": {"F118–H119": 0.92}, "stiff_vibrations_per_cm": [4055], "bonded_neighbours_Å": {"F118": "H119 0.92", "H119": "F118 0.92"}, "bader_charges_e": {"F118": -0.77, "H119": 0.77}, "homo_lumo_gap_eV": {"r²SCAN+rVV10": 9.72, "HSE06-D3(BJ)": 10.73}}, {"state": "the second arriving gas", "is": "a molecule of H₂O", "lengths_Å": {"O120–H121": 0.96}, "stiff_vibrations_per_cm": [1629, 3778, 3882], "bonded_neighbours_Å": {"O120": "H121 0.96, H122 0.96", "H121": "O120 0.96"}, "bader_charges_e": {"O120": -1.25, "H121": 0.62}, "homo_lumo_gap_eV": {"r²SCAN+rVV10": 7.19, "HSE06-D3(BJ)": 7.95}}, {"state": "the adsorbed complex", "is": "a minimum off the path, the lowest that was found with the gas whole, which may lie at another site", "energy_eV": -1.44, "lengths_Å": {"O120–H119": 1.34, "F118–H119": 1.04, "O120–H121": 0.99, "F118–H103": 1.64, "H121–O100": 1.72}, "stiff_vibrations_per_cm": [1361, 1390, 1615, 2072, 3026, 3082, 3345, 3758], "bonded_neighbours_Å": {"O100": "H104 0.97, Si76 1.64", "H103": "O99 0.98", "F118": "H119 1.04", "H119": "F118 1.04", "O120": "H122 0.97, H121 0.99", "H121": "O120 0.99"}, "bader_charges_e": {"O100": -1.49, "H103": 0.71, "F118": -0.8, "H119": 0.74, "O120": -1.31, "H121": 0.68, "sum over the atoms from the gas": 0.01}, "gap_eV": {"r²SCAN+rVV10": 6.49, "HSE06-D3(BJ)": 7.57}, "dipole_e_Å": -0.11}, {"state": "the path's start", "is": "a minimum", "energy_eV": -1.29, "lengths_Å": {"Si112–F118": 3.22, "O120–H119": 1.45, "C111–H121": 5.0, "F118–H119": 0.99, "O120–H121": 0.96, "Si112–C111": 1.82}}, {"state": "the saddle", "is": "a saddle", "energy_eV": 0.25, "lengths_Å": {"Si112–F118": 1.69, "O120–H119": 0.97, "C111–H121": 1.27, "F118–H119": 2.79, "O120–H121": 1.38, "Si112–C111": 2.0}, "angles_deg": {"H119–F118–Si112": 87, "C111–Si112–F118": 84, "F118–H119–O120": 99, "H121–O120–H119": 108, "O120–H121–C111": 163, "Si112–C111–H121": 77}, "imaginary_wavenumber_per_cm": 388, "stiff_vibrations_per_cm": [1352, 1399, 1535, 1615, 2960, 3051, 3538, 3775], "bonded_neighbours_Å": {"C111": "H117 1.10, H116 1.10, H121 1.27, Si81 1.88, Si112 2.00", "Si112": "F113 1.60, F115 1.62, F114 1.62, F118 1.69, C111 2.00", "F118": "Si112 1.69", "H119": "O120 0.97", "O120": "H119 0.97, H122 0.98", "H121": "C111 1.27"}, "bader_charges_e": {"C111": -1.37, "Si112": 3.23, "F118": -0.85, "H119": 0.67, "O120": -1.25, "H121": 0.45}, "gap_eV": {"r²SCAN+rVV10": 6.51, "HSE06-D3(BJ)": 7.62}, "dipole_e_Å": -0.26}, {"state": "the path's end", "is": "a minimum", "energy_eV": -1.8, "lengths_Å": {"Si112–F118": 1.56, "O120–H119": 0.96, "C111–H121": 1.09, "F118–H119": 4.81, "O120–H121": 4.21, "Si112–C111": 3.73}, "stiff_vibrations_per_cm": [1435, 1450, 1653, 3036, 3109, 3140, 3595, 3815], "bonded_neighbours_Å": {"C111": "H116 1.09, H121 1.09, H117 1.09, Si81 1.84", "Si112": "F118 1.56, F114 1.56, F113 1.56, F115 1.57", "F118": "Si112 1.56", "H119": "O120 0.96", "O120": "H119 0.96, H122 0.97", "H121": "C111 1.09"}, "bader_charges_e": {"C111": -0.75, "Si112": 3.29, "F118": -0.82, "H119": 0.66, "O120": -1.3, "H121": 0.02}, "gap_eV": {"r²SCAN+rVV10": 6.32, "HSE06-D3(BJ)": 7.34}, "dipole_e_Å": 0.09}, {"state": "the surface after the step", "is": "a minimum", "lengths_Å": {"C111–H121": 1.09}, "stiff_vibrations_per_cm": [1433, 1441, 3028, 3111, 3118], "bonded_neighbours_Å": {"C111": "H116 1.09, H121 1.09, H117 1.09, Si81 1.83", "H121": "C111 1.09"}, "bader_charges_e": {"C111": -0.63, "H121": -0.05}, "gap_eV": {"r²SCAN+rVV10": 6.63, "HSE06-D3(BJ)": 7.57}, "band_edges_from_the_vacuum_eV": {"r²SCAN+rVV10": {"highest_filled": -7.99, "lowest_empty": -1.36}, "HSE06-D3(BJ)": {"highest_filled": -8.84, "lowest_empty": -1.27}}, "dipole_e_Å": 0.13}, {"state": "the first leaving gas", "is": "a molecule of H₂O", "lengths_Å": {"O120–H119": 0.96}, "stiff_vibrations_per_cm": [1632, 3780, 3883], "bonded_neighbours_Å": {"H119": "O120 0.96", "O120": "H122 0.96, H119 0.96"}, "bader_charges_e": {"H119": 0.61, "O120": -1.22}, "homo_lumo_gap_eV": {"r²SCAN+rVV10": 7.2, "HSE06-D3(BJ)": 7.96}}, {"state": "the second leaving gas", "is": "a molecule of SiF₄", "lengths_Å": {"Si112–F118": 1.56}, "bonded_neighbours_Å": {"Si112": "F115 1.56, F114 1.56, F113 1.56, F118 1.56", "F118": "Si112 1.56"}, "bader_charges_e": {"Si112": 3.3, "F118": -0.82}, "homo_lumo_gap_eV": {"r²SCAN+rVV10": 10.5, "HSE06-D3(BJ)": 11.51}}]}, "structures": {"about": "Positions in Å of the reacting groups and the atoms that hold them, with the vacuum along +z. The minima and saddles are r²SCAN+rVV10's. The slab is periodic in its plane, so two bonded atoms may be printed a cell apart.", "the path's start": "Si81 5.07 12.31 12.80; C111 4.89 11.57 14.47; Si112 4.34 12.68 15.81; F113 4.42 12.01 17.23; F114 5.22 13.99 15.86; F115 2.85 13.18 15.61; H116 4.17 10.74 14.41; H117 5.86 11.14 14.76; F118 2.25 10.24 15.96; H119 2.51 9.30 15.76; O120 2.89 7.98 15.33; H121 2.82 7.26 15.96; H122 3.79 7.93 14.93", "the saddle": "Si81 5.10 12.37 12.75; C111 5.05 11.37 14.35; Si112 4.32 12.65 15.69; F113 4.33 12.20 17.23; F114 5.78 13.35 15.73; F115 3.56 14.04 15.34; H116 4.46 10.57 13.89; H117 6.13 11.14 14.31; F118 2.86 11.82 15.45; H119 4.05 9.68 16.80; O120 4.82 9.55 16.24; H121 4.93 10.64 15.39; H122 4.64 8.81 15.62", "the path's end": "Si81 5.11 12.31 12.84; C111 5.02 11.55 14.50; Si112 3.27 14.26 16.36; F113 4.29 14.11 17.53; F114 4.04 14.69 15.08; F115 2.24 15.38 16.75; H116 4.05 11.09 14.70; H117 5.80 10.78 14.60; F118 2.52 12.90 16.16; H119 2.06 8.20 15.30; O120 2.63 8.97 15.28; H121 5.22 12.29 15.28; H122 3.44 8.68 14.84"}, "run_times": ["relaxations with the learned potential PET-MAD and D3(BJ) (117 atoms): 208 s on 8 vCPUs (AMD EPYC).", "search for the step's paths with the learned potential PET-MAD and D3(BJ) (122 atoms): 7,200 s on 16 vCPUs (Intel Xeon).", "starts for a second search with the learned potential PET-MAD and D3(BJ) (122 atoms): 495 s on 8 vCPUs (AMD EPYC).", "searches for saddles and their ends with a learned potential, and not DFT (122 atoms): 141 s on one shared H100.", "single points on a second search's paths with the learned potential PET-MAD and D3(BJ) (122 atoms): 282 s on 4 vCPUs (Intel Xeon).", "search for the lowest product with the learned potential PET-MAD and D3(BJ), 2 runs (119 to 122 atoms): 290 to 461 s each on 16 vCPUs (AMD EPYC, Intel Xeon).", "first guesses at the step's saddles with the learned potential PET-MAD and D3(BJ) (119 atoms): 259 s on 16 vCPUs (Intel Xeon).", "relaxations with a learned potential, and not DFT (114 atoms): 20 s on one shared H100.", "checks of the proposed structures with the learned potential PET-MAD and D3(BJ) (119 atoms): 53 s on 8 vCPUs (AMD EPYC).", "search for adsorbed complexes with the learned potential PET-MAD and D3(BJ), 2 runs (122 atoms): 798 to 1,368 s each on 16 vCPUs (AMD EPYC).", "single points of a molecule or a capped cluster in HSE06-D3(BJ), ωB97M-V, r²SCAN+rVV10, in a triple-zeta basis, in PySCF, 9 runs (2 to 16 atoms): 10 to 120 s each on 8 vCPUs (AMD EPYC, Intel Xeon).", "CCSD(T) of a molecule or a capped cluster in a triple-zeta basis, with MP2 in a quadruple-zeta one, in PySCF, 6 runs (2 to 11 atoms): 6 to 146 s each on 8 vCPUs (AMD EPYC, Intel Xeon).", "CCSD(T) of a molecule or a capped cluster in a triple-zeta basis, with MP2 in a quadruple-zeta one, in PySCF, 3 runs (16 atoms): 289 to 596 s each on 16 vCPUs (AMD EPYC)."]}